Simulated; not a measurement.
{"formula": "CaO", "space_group": "Fm-3m", "property": "point defect", "of": {"defect": "Ce on Ca's site"}, "method": {"name": "HSE06 supercell at one k-point, with the atoms held where r²SCAN left them after a search in PBEsol, and corrected for its size", "program": "VASP 6.6.1, with our DFT code for the band gap and the permittivities, and pydefect 0.10.1 for the correction", "known_error": "Levels of a 4f shell weren't checked against measurement, but in r²SCAN Eu's lay 1.1 and 2.9 eV nearer the valence band, in two crystals, than an empirical model of spectra puts them."}, "notes": ["The remaining notes are on the crystal's structure and ground state.", "The gap in r²SCAN is typically 20 to 30% too narrow, by our tests."], "caution": "Some of these results are doubtful; see the notes after them.", "structure": {"cell": {"a": 4.795}, "sites": [["Ca", "4a", 0, 0, 0], ["O", "4b", 0.5, 0.5, 0.5]], "relaxed_in": "r²SCAN", "starting_structure": "a measured one from the Crystallography Open Database"}, "values": {"stable_charges": null, "transition_levels": null}, "ground_state": {"method": "r²SCAN", "program": "our DFT code", "energy_above_hull_meV_per_atom": 0, "magnetic_order": "none"}, "notes_on_the_results": {"notes": ["Charges from +2 to −4 were calculated, in a supercell of 54 atoms whose images lie 10.2 Å apart. There, at one mean-value k-point, away from Γ, VASP relaxed 25 defect structures with PBEsol, and then, with r²SCAN, the best at each charge that the defect held. A relaxation stops, often at its first step in the second functional, once it is predicted to gain under 4 meV more in the first or 8 meV in the second, and that gain is counted. One that runs out of steps may have up to 50 meV left. The size correction (after Kumagai and Oba) uses a static permittivity of 14.0.", "VASP then ran HSE06 on four of the defect's structures and on the perfect cell, with the atoms held. Those are the states that were stable in r²SCAN or might become so, and the hybrid hasn't tested any other charge. The valence-band top is the perfect cell's highest level, moved by r²SCAN's step from its k-point to the true top, and the gap of 5.3 eV is HSE06's by our DFT code.", "Its levels in HSE06 aren't settled, since not every run finished soundly.", "Counting from the valence-band top, the study from r²SCAN's energies, in the same gap, has (+2/+1) at 2.78 eV; (+1/0) not settled.", "These further numbers aren't settled. By HSE06's own states, at +2, +1 and 0, (+2/+1) lies 2.40 eV above the valence-band top, and (+1/0) lies 0.09 eV below the conduction-band bottom. The energy of so spread an electron depends on the cell. At its one k-point, the perfect crystal's lowest empty level lies 0.49 eV above the conduction-band bottom, and the electron gains up to 0.18 eV by exchange with itself."]}, "run_times": {"this_property": ["Our DFT code, r²SCAN single point (2 atoms, 7×7×7 k-mesh): 4 s on 4 vCPUs (Intel Xeon).", "Our DFT code, HSE06 single point (2 atoms, 6×6×6 k-mesh): 2 s on 16 vCPUs (Intel Xeon).", "Our DFT code, r²SCAN single point with band energies (2 atoms, 9×9×9 k-mesh, bands at 4 k-points): 4 s on 4 vCPUs (Intel Xeon).", "Our DFT code, r²SCAN DFPT Γ-point phonons, permittivity and Born charges with their ground state (2 atoms, 7×7×7 k-mesh, 7×7×7 k-mesh for the density and further k-points of its own for the field's response): 7 s on 4 vCPUs (Intel Xeon).", "pydefect, finite-size charge corrections, 27 runs: 2 to 3 s each on 4 vCPUs, summing to 64 s.", "Its runs, timed or not, include those on the perfect crystal, and the semilocal search for the defect's structures."]}}